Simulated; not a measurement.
{"film": "amorphous In–Ga–Zn oxide (In:Ga:Zn = 3:2:1)", "defect": "an oxygen vacancy", "method": "Plane-wave PAW DFT in VASP 6.6.1, with the potentials In_d, Ga_d_GW, Zn, O and H, at 450 eV, in a periodic amorphous cell of about 72 metal atoms, made self-consistent at the one k-point (¼, ¼, ¼). Each run begins with a rough one in PBEsol, which in a charged cell gives a BRMIX warning, as it starts from neutral atoms. Every run is a single point at a structure that r²SCAN relaxed in our DFT code, in a cell that a learned potential had quenched. A defect's structure is a minimum from a search about one site. It needn't be the lowest there, nor its charge the stable one. The cell has one defect for about 100 O, and a uniform background cancels any charge. Its O are matched to the perfect film's by the least movement, which also names any vacant site, and a distance from the defect is from the nearest of that site and its H. The O K edge is the absorption of X-rays by one O's 1s electron, in the dipole approximation, as the mean of three polarisations. The cell is made self-consistent, without spin, with a whole 1s electron or half of one taken from that O and from the cell, in the meta-GGA r²SCAN or LAK. With that density held, the empty levels are found at four special k-points. A line's energy is its level, plus the cost in total energy of the whole hole in the same functional, plus one constant for each method, which puts crystalline ZnO's highest peak at 537.6 eV, the median of seven published spectra, which span 1.1 eV. Lines are Gaussians, 1 eV wide at half height, and there are no vibrations or excitations of a second electron. Everything is for 528 to 548 eV. The edge is where the cross-section first reaches 0.25 Mb, the mean energy is weighted by it, and a peak is a maximum that stands out by 3% of the highest. An initial-state shift is the depth of r²SCAN's 1s level with no hole, less the mean in the perfect cell. For that, the levels of the half of the atoms that lie furthest from the defect are aligned with the perfect cell's. The O is the hydroxyl's, or at a vacancy the one within 4 Å whose level the vacancy changes most, up or down. It's compared with the O at the same site of the perfect film. A film's spectrum would be the mean over all its O. In, Ga and Zn count as bonded to O within 2.65, 2.35 and 2.5 Å, and to H within 2.45, 2.2 and 2.25, and H to O within 1.3.", "film's_making": "The film is modelled by 8 cubic, periodic and stoichiometric cells of 174 atoms, with no surface and no hydrogen of their own. A learned potential cooled each from a melt, at 10 K/ps from 1,900 to 700 K, at no pressure. r²SCAN relaxed the cells to zero pressure, though a cube keeps a shear stress of about 1 GPa, and aged them: it put a vacancy (neutral, and +2) or a proton at each O, or a hydride beside each metal atom, relaxed, undid that and relaxed again, and kept any form that was over 0.04 eV lower with no O–O or metal–metal bond. A wider search can still find lower ones. A sputtered or ALD film isn't made so, and its structure may differ.", "known_errors": "At three sites in r²SCAN with a whole hole, a 3×3×3 mesh in place of the four k-points changed the cross-section by 1% on average, and moved the edge and peaks by at most 0.1 eV, though a faint peak can come or go. No larger cell was tried, and no second code has repeated a spectrum.", "lab_check": "Six measured peaks of crystalline β-Ga₂O₃, In₂O₃ and Mg(OH)₂ were compared with our nearest ones. On the scale that we had fixed beforehand, from the highest peaks of ZnO and MgO, r²SCAN's with a whole hole were 1.0 eV off on average, or 30% of the peaks' spacing, which misses our bar of 15%. That matched different peaks of MgO, so after seeing the spectra we set the scale here on ZnO alone. On it the miss is 0.5 eV (15%) with a whole hole in either functional, which is no fresh test. Half a hole does as well on the oxides, but gives no separate first peak in the hydroxide. The heights weren't checked, and we found no measured spectrum of a film like these or of a defect.", "series": "O K edges: oxygen vacancies in amorphous In–Ga–Zn oxide (In:Ga:Zn = 3:2:1)", "cell": {"name": "cell 6, site 118", "atoms_with_no_defect": "In36 Ga24 Zn12 O102", "side_Å": 13.09, "film's_density_g/cm³": 6.15}, "charge": "0", "metals_about_the_vacant_site_in_the_perfect_film": "GaZn3", "atoms_within_4_Å_of_the_defect_or_described_below,_by_their_numbers_in_this_cell,_xyz_in_Å": "the vacant site: 0.00 0.00 0.00; Zn 69: -0.94 0.38 -1.19; Ga 54: 1.48 -0.21 -0.85; Zn 60: 1.09 1.50 1.39; Zn 62: -0.50 -0.97 2.21; O 92: 0.50 -2.20 1.18; O 113: 2.55 0.86 0.35; O 120: -0.42 2.58 0.99; O 79: -0.89 -1.64 -2.08; O 142: -2.51 1.28 -0.49; O 133: 0.73 0.31 2.86; O 99: 1.95 -2.01 -1.16; In 32: 0.05 -3.09 -0.67; O 158: 1.93 0.28 -2.66; O 87: -0.77 1.14 -3.07; Ga 40: -2.24 2.37 0.93; O 156: -2.27 -1.63 2.25; In 13: 0.06 -0.72 -3.78", "about_this_form": ["In r²SCAN this form's highest filled level lies 0.3 to 0.7 eV under the conduction edge. "], "O": "atom 142", "is": "the most changed O within 4 Å", "neighbours_(and_how_many_O_each_metal_has)": "Ga at 1.81 Å (4 O), Zn at 1.94 Å (3 O), In at 2.09 Å (5 O)", "from_the_defect_Å": 2.86, "in_the_perfect_film": "Ga at 1.79 Å (4 O), Zn at 2.01 Å (5 O), In at 2.06 Å (5 O)", "moved_from_there_Å": 0.43, "initial-state_shift_in_r²SCAN_eV": 0.05, "of_which_the_change_from_the_perfect_film_eV": 0.36, "absorption_in_the_perfect_film": {"cross-section_in_Mb_at_every_0.5_eV_from_528_eV": {"r²SCAN, whole hole": "0.00 0.00 0.00 0.00 0.00 0.02 0.07 0.14 0.27 0.43 0.63 0.83 0.93 0.91 0.84 0.79 0.76 0.80 0.91 0.86 0.75 0.66 0.52 0.49 0.54 0.55 0.50 0.47 0.49 0.45 0.37 0.33 0.34 0.37 0.37 0.37 0.39 0.38 0.36 0.36 0.35", "r²SCAN, half a hole": "0.00 0.00 0.00 0.00 0.02 0.04 0.09 0.16 0.26 0.38 0.54 0.70 0.85 0.91 0.87 0.84 0.82 0.93 1.07 1.08 0.97 0.80 0.69 0.69 0.70 0.66 0.65 0.66 0.63 0.52 0.44 0.42 0.44 0.45 0.44 0.46 0.45 0.42 0.40 0.39 0.41", "LAK, whole hole": "0.00 0.00 0.00 0.00 0.01 0.03 0.08 0.15 0.28 0.45 0.67 0.86 0.92 0.87 0.81 0.75 0.74 0.79 0.88 0.83 0.73 0.64 0.51 0.47 0.50 0.50 0.46 0.45 0.47 0.44 0.36 0.32 0.33 0.36 0.36 0.36 0.39 0.37 0.36 0.35 0.35"}, "peaks_in_eV_(and_Mb)": {"r²SCAN, whole hole": "534.1 (0.94), 537.1 (0.91), 540.2 (0.55), 546.1 (0.39)", "r²SCAN, half a hole": "534.4 (0.91), 537.2 (1.09), 545.6 (0.46)", "LAK, whole hole": "533.9 (0.92), 537.1 (0.89), 540.2 (0.51), 546.1 (0.39)"}, "edge_eV": {"r²SCAN, whole hole": 531.94, "r²SCAN, half a hole": 531.94, "LAK, whole hole": 531.9}, "mean_energy_eV": {"r²SCAN, whole hole": 538.62, "r²SCAN, half a hole": 538.94, "LAK, whole hole": 538.57}}, "absorption_with_the_defect": {"cross-section_in_Mb_at_every_0.5_eV_from_528_eV": {"r²SCAN, whole hole": "0.00 0.00 0.00 0.00 0.00 0.01 0.04 0.10 0.19 0.34 0.59 0.90 1.05 1.03 0.86 0.76 0.81 0.82 0.83 0.87 0.85 0.76 0.59 0.44 0.42 0.42 0.39 0.37 0.38 0.37 0.36 0.38 0.43 0.44 0.40 0.37 0.37 0.36 0.32 0.33 0.34", "r²SCAN, half a hole": "0.00 0.00 0.00 0.00 0.01 0.03 0.07 0.12 0.21 0.35 0.55 0.72 0.89 0.98 0.91 0.88 0.92 0.96 1.01 1.08 1.11 0.98 0.76 0.63 0.58 0.53 0.50 0.50 0.48 0.44 0.42 0.46 0.51 0.49 0.46 0.45 0.43 0.39 0.37 0.37 0.40", "LAK, whole hole": "0.00 0.00 0.00 0.00 0.00 0.02 0.05 0.11 0.20 0.38 0.65 0.93 1.05 0.99 0.82 0.75 0.79 0.79 0.80 0.84 0.81 0.73 0.55 0.42 0.39 0.38 0.36 0.35 0.36 0.36 0.36 0.39 0.42 0.41 0.37 0.36 0.36 0.35 0.32 0.32 0.34"}, "peaks_in_eV_(and_Mb)": {"r²SCAN, whole hole": "534.2 (1.06), 537.6 (0.87), 544.3 (0.44)", "r²SCAN, half a hole": "534.5 (0.98), 537.9 (1.11), 544.1 (0.51)", "LAK, whole hole": "534.1 (1.05), 537.5 (0.84), 544.2 (0.43)"}, "edge_eV": {"r²SCAN, whole hole": 532.24, "r²SCAN, half a hole": 532.18, "LAK, whole hole": 532.16}, "mean_energy_eV": {"r²SCAN, whole hole": 538.58, "r²SCAN, half a hole": 538.85, "LAK, whole hole": 538.5}}, "change_from_the_perfect_film_eV": {"edge": {"r²SCAN, whole hole": 0.3, "r²SCAN, half a hole": 0.23, "LAK, whole hole": 0.26}, "mean energy": {"r²SCAN, whole hole": -0.04, "r²SCAN, half a hole": -0.09, "LAK, whole hole": -0.07}}, "run_times": ["r²SCAN ground state, with core levels and field gradients, in VASP, 2 runs (173 to 174 atoms): 574 to 906 s each on 16 vCPUs (AMD EPYC, Intel Xeon).", "r²SCAN single point with a core hole, and its absorption at that density, in VASP, 2 runs (173 to 174 atoms): 2,022 to 3,108 s each on 16 vCPUs (AMD EPYC).", "r²SCAN single point with half a core hole, and its absorption at that density, in VASP, 2 runs (173 to 174 atoms): 1,577 to 2,837 s each on 16 vCPUs (AMD EPYC).", "LAK single point with a core hole, and its absorption at that density, in VASP, 2 runs (173 to 174 atoms): 1,611 to 2,409 s each on 16 vCPUs (AMD EPYC).", "LAK ground state, with core levels and field gradients, in VASP, 2 runs (173 to 174 atoms): 831 to 1,092 s each on 16 vCPUs (AMD EPYC)."]}